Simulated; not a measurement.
{"formula": "La2Ga5Al3", "space_group": "Ibam", "property": "plasma frequency and Fermi velocity", "method": {"name": "r²SCAN", "program": "The DFT code and BoltzTraP2 26.3.1", "known_error": "In our tests on 28 metals, its plasma frequencies missed the measured ones by 13% in the median and were mostly too high, most of all in the magnets Fe and FeSn, at 1.7 and 2.6 times the measured."}, "notes": ["BoltzTraP2 interpolated the bands from 14248 irreducible k-points. The sums over the Fermi surface are at 300 K, without spin–orbit coupling. The plasma frequency is Drude's, unscreened. All electrons are taken to have one mean free path λ, which isn't calculated. Correlations that make electrons heavier are left out."], "structure": {"cell": {"a": 10.337, "b": 12.652, "c": 6.31}, "sites": [["La", "8j", 0.2398, 0.1257, 0], ["Ga", "4a", 0, 0, 0.25], ["Ga", "8g", 0, 0.2665, 0.25], ["Ga", "8j", 0.1409, 0.3838, 0], ["Al", "4b", 0.5, 0, 0.25], ["Al", "8j", 0.1166, 0.868, 0]], "relaxed_in": "r²SCAN", "starting_structure": "a calculated one from the Alexandria database"}, "values": {"plasma_frequency_eV": 3.73, "rms_fermi_velocity_1e5_m_per_s": 5.74, "resistivity_times_mean_free_path_1e-16_ohm_m2": 22.3, "lowest_plasma_frequency_eV": 2.9, "highest_plasma_frequency_eV": 4.31, "resistivity_times_mean_free_path_along_best_axis_1e-16_ohm_m2": 17.4, "resistivity_times_mean_free_path_along_worst_axis_1e-16_ohm_m2": 30.9}, "ground_state": {"method": "r²SCAN", "program": "dft", "energy_above_hull_meV_per_atom": 37, "magnetic_order": "none"}, "notes_on_the_results": {"notes": ["The plasma frequency is 4.31 eV along c, 3.83 along b and 2.90 along a, with a root mean square of 3.73. On their own k-mesh, these sums have 0.33 states per eV and atom at the Fermi level.", "The resistivity times λ is 17.4 × 10⁻¹⁶ Ω m² along c, 22.3 along b and 30.9 along a, with a harmonic mean of 22.3."]}, "run_times": {"this_property": ["r²SCAN single point with band energies, 27 runs (20 atoms, 144 k-points): from 15 s (bands at 38 k-points) to 2.7 min (bands at 1,295 k-points) on 16 vCPUs, summing to 47 min.", "BoltzTraP2, band interpolation and Boltzmann transport, 5 runs (20 atoms): from 3 s (12 bands, 38 irreducible k-points) to 18 s (10 bands, 1,718 irreducible k-points) on 4 vCPUs (AMD EPYC), summing to 41 s.", "BoltzTraP2, band interpolation and Boltzmann transport, 2 runs (20 atoms): 98 s (12 bands, 4,858 irreducible k-points) and 11 min (11 bands, 14,248 irreducible k-points) on 32 vCPUs.", "Together these used 19 vCPU-hours."]}}